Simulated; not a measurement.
{"formula": "Mg2CdSe3", "space_group": "Cc", "property": "core-level binding energy in X-ray photoemission", "of": {"line": "Se 3d5/2"}, "method": {"name": "HSE06 without the valence electrons' spin–orbit coupling, with a core electron taken out of one atom in a supercell of 36 atoms, and the valence electrons relaxed (ΔSCF)", "program": "dft", "known_error": "In our tests without moments, this calculation in HSE06 put 15 measured lines of elements past Ti too low by 0.4 to 2.8 eV, so only differences between one element's crystals should be set against measurements."}, "notes": ["The hole leaves the supercell charged. The DFT code adds 0.43 eV for its periodic images, with the electrons' permittivity of 4.8 that it gives in r²SCAN.", "Counted from the valence band's top, an energy tells as much of that top as of the atom's charge, and a spectrum that is counted from the Fermi level would lie higher.", "The sites of Se are numbered as the structure lists them, and a value without a site is the mean over its atoms.", "The energies are the calculation's own, with no measured line to set their scale. In the supercell, the DFT code's search for a lower state of the electrons was off. Satellites, vibrations and surfaces are left out.", "The remaining notes are on the crystal's structure and ground state.", "The gap in r²SCAN+rVV10 is typically 20 to 30% too narrow, by our tests."], "structure": {"cell": {"a": 7.327, "b": 12.691, "c": 7.33, "beta": 109.48}, "sites": [["Mg", "4a", 0, 0.0828, 0], ["Mg", "4a", 0.0017, 0.2488, 0.5], ["Cd", "4a", 0.0019, 0.415, 0.001], ["Se", "4a", 0.3707, 0.0874, 0.1184], ["Se", "4a", 0.373, 0.2552, 0.6287], ["Se", "4a", 0.385, 0.4168, 0.129]], "relaxed_in": "r²SCAN+rVV10", "starting_structure": "a calculated one from the Alexandria database"}, "values": {"binding_energy_from_the_valence_band_top_eV": 51.89, "binding_energy_from_the_valence_band_top_by_site_eV": {"Se1": 51.86, "Se2": 51.9, "Se3": 51.91}, "counted_from": "the valence band's top"}, "ground_state": {"method": "r²SCAN+rVV10", "program": "dft", "energy_above_hull_meV_per_atom": 17, "magnetic_order": "none"}, "notes_on_the_results": {"notes": ["The same calculation in plain r²SCAN gives a mean of 53.20 eV. Part of that difference is the core's own, and alike in all of the element's crystals."]}, "run_times": {"this_property": ["HSE06 single point (12 atoms, 3×3×3 k-mesh): 30 s on 16 vCPUs (AMD EPYC).", "r²SCAN DFPT permittivity and Born charges with their ground state (12 atoms, 4×4×4 k-mesh, further k-points of its own for the field's response): 43 s on 16 vCPUs (AMD EPYC).", "pydefect, image-charge correction: 3 s on 4 vCPUs (AMD EPYC).", "HSE06 ΔSCF core-level binding energy from a ground state and a spin-polarised core-hole run, 3 runs (36 atoms, 9 k-points): 39 to 46 min each on 32 vCPUs (AMD EPYC), summing to 2.1 h.", "r²SCAN+rVV10 single point (12 atoms, 3×3×3 k-mesh): 13 s on 4 vCPUs (AMD EPYC).", "r²SCAN single point (12 atoms, 3×3×3 k-mesh): 12 s on 4 vCPUs (AMD EPYC).", "r²SCAN ΔSCF core-level binding energy from a ground state and a spin-polarised core-hole run, 3 runs (36 atoms, 9 k-points): 84 to 95 s each on 16 vCPUs (AMD EPYC), summing to 4.5 min.", "Together these used 70 vCPU-hours."]}}